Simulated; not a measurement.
{"formula": "LaAuSi2", "space_group": "Cmcm", "property": "electric field gradients and quadrupole couplings", "method": {"name": "r²SCAN", "program": "dft", "known_error": "These runs use's own PAW data, which differ from the ground state's."}, "notes": ["The gradients are for atoms at rest. Vzz is the tensor's principal value of largest size. A coupling is the size of eQVzz/h, for the isotope's tabulated quadrupole moment Q (Stone, IAEA, INDC(NDS)-0833, 2021). A site's number counts its element's sites in the structure's order.", "Spin–orbit coupling is left out, which can move the gradients at and beside Au. In our tests it moved some heavy elements' by next to nothing, and Bi's in Bi₂Se₃ by over half."], "caution": "Some of these results are doubtful; see the notes after them.", "structure": {"cell": {"a": 4.465, "b": 17.239, "c": 4.296}, "sites": [["La", "4c", 0, 0.1015, 0.25], ["Au", "4c", 0, 0.3233, 0.25], ["Si", "4c", 0, 0.4675, 0.25], ["Si", "4c", 0, 0.7532, 0.25]], "relaxed_in": "r²SCAN", "starting_structure": "a calculated one from the Alexandria database"}, "values": {"sites": {"La": {"Vzz_1e21_V_per_m2": 3.3, "asymmetry": 0.29, "isotope": "139La", "quadrupole_coupling_size_MHz": 16.4, "highest_NQR_line_MHz": 3.5}, "Au": {"Vzz_1e21_V_per_m2": -3.02, "asymmetry": 0.52, "Vzz_axis": "along b (towards a neighbouring Si)", "isotope": "197Au", "quadrupole_coupling_size_MHz": 40.0, "highest_NQR_line_MHz": 20.9}, "Si1": {"Vzz_1e21_V_per_m2": 3.08, "asymmetry": 0.27}, "Si2": {"Vzz_1e21_V_per_m2": -3.96, "asymmetry": 0.43}}}, "ground_state": {"method": "r²SCAN", "program": "dft", "energy_above_hull_meV_per_atom": 50, "magnetic_order": "none"}, "notes_on_the_results": {"notes": ["At Au, a coarser mesh of k-points changes the gradient by 6%.", "By Löwdin's projections in the DFT code, Au's d orbitals hold 9.47 electrons, and dxy + dx²−y² − (dxz + dyz)/2 − dz² is −0.01, with z along the axis of Vzz. These counts move charge from anions to cations, so they compare only between sites with like neighbours, and to about 0.03 electron. A positive imbalance makes Vzz more positive, but uneven p orbitals, which aren't counted, often outweigh it.", "The gradient at Au is less sure than the known error says. Those of linear gold(I) were 11 to 38% too small, and those of square-planar gold(III) up to 1.9 mm/s off, most of all where the measured one is near zero.", "At La, Si1 and Si2, a coarser mesh of k-points may change the gradient by up to a quarter, or by 0.04 × 10²¹ V/m² where it is small.", "The remaining notes are on the crystal's structure and ground state.", "Another structure of this formula, one built by analogy with a form of LaAgSi₂, in space group Cmcm too but with its atoms arranged differently, lies 5 meV per atom below the crystal."]}, "run_times": {"this_property": ["r²SCAN single point with electric field gradients (8 atoms, 2,376 k-points): 3.8 min on 4 vCPUs (Intel Xeon).", "r²SCAN single point with electric field gradients on a coarser k-mesh as a check (8 atoms, 1,188 k-points): 70 s on 4 vCPUs (Intel Xeon).", "r²SCAN single point (8 atoms, 512 k-points): 21 s on 4 vCPUs (Intel Xeon).", "Together these used 21 vCPU-minutes."]}}